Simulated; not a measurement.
{"formula": "FeV2O4", "space_group": "C2/c", "property": "the elastic constants, and the bulk, shear and Young's moduli, in HSE06+D3", "method": {"name": "small strains in HSE06, starting from the crystal as relaxed in HSE06+D3", "program": "dft", "run_in": "HSE06+D3", "as_run": ["The DFT code strained the relaxed crystal in HSE06+D3. Its stresses aren't corrected for its coarse k-mesh, since r²SCAN may not hold this insulator's state."], "by_quantity": ["bulk modulus: HSE06+D3, Hill's mean", "elastic constant C₁₁, elastic constant C₁₂, elastic constant C₁₃, elastic constant C₃₃, elastic constant C₄₄, elastic constant C₆₆: HSE06+D3; in the listed cell's axes, as a mean over any domains of the calculated I4_1/amd structure"], "in_general": "The crystal is relaxed in HSE06, with D3 dispersion if its ground state is in HSE06+D3 or has layers, chains or molecules, and strained slightly along each independent direction, in its magnetic order. Each cell's atoms are relaxed on a coarse k-mesh, and r²SCAN's change of stress on a fine one corrects for that, except in magnetic, correlated or nearly gapless insulators. The moduli are Hill's means at 0 K. The DFT code relaxes the crystal and each strained cell's atoms, and gives the stresses. Our own scripts combine them and fit the constants."}, "notes": ["The DFT code strained the relaxed crystal in HSE06+D3. Its stresses aren't corrected for its coarse k-mesh, since r²SCAN may not hold this insulator's state."], "caution": "Some of these results are doubtful; see the notes after them.", "values": {"bulk_modulus_in_HSE06+D3_in_GPa": 182, "shear_modulus_in_HSE06+D3_in_GPa": 45, "Young's_modulus_in_HSE06+D3_in_GPa": 125}, "structure": {"cell": {"a": 8.543, "b": 8.015, "c": 6.068, "beta": 134.71}, "sites": [["Fe", "4e", 0, 0.3751, 0.25], ["V", "4a", 0, 0, 0], ["V", "4c", 0.25, 0.25, 0], ["O", "8f", 0.0089, 0.2472, 0.54], ["O", "8f", 0.2191, 0.0028, 0.9741]], "relaxed_in": "HSE06+D3", "starting_structure": "a measured one from the Crystallography Open Database"}, "notes_on_the_results": {"notes": ["Elastic constants in GPa (atoms relaxed under strains of about 1%, x along a and y in the plane of a and b): C₁₁ = 241, C₁₂ = 179, C₁₃ = 217, C₂₂ = 185, C₂₃ = 143, C₃₃ = 263, C₄₄ = 84.3, C₅₅ = 90.4, C₆₆ = 84.0, C₁₅ = −1.4, C₂₅ = −0.5, C₃₅ = 1.9, C₄₆ = −0.1.", "A polycrystal, by Hill's mean: bulk modulus 182 GPa, shear modulus 45.2 GPa, Young's modulus 125 GPa, Poisson's ratio 0.39. The crystal is so anisotropic that the mean is only a rough guide, since Reuss's and Voigt's bounds put the shear modulus between 28.5 and 61.8 GPa."], "on_the_method": {"caveats": ["D3's coefficients change steeply with this crystal's size, which may have given it a false cell, energy, modulus or magnetic order."]}}, "run_times": {"this_calculation": ["HSE06+D3 relaxation in a fixed cell for the elastic constants, 9 runs (14 atoms, 75 k-points, spin-polarised): from 13 min (3 steps) to 2.0 h (8 steps) on 16 vCPUs, summing to 6.2 h."]}}